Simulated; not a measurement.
{"formula": "LiMg6ScO8", "space_group": "P4/mmm", "property": "Bader charges", "method": {"name": "r²SCAN, with Bader's analysis of the density", "program": "our DFT code", "known_error": "In our tests on over 100 crystals, our DFT code's and VASP's mean charges of an element differed by 0.01 e in the median, and by about 0.3 e at most, in perchlorates, where our DFT code's match a calculation with all the electrons."}, "notes": ["Sites are numbered by element in the order of the structure's list, and are given only where an element's atoms differ by 0.05 e or more.", "A Bader charge is not an oxidation state: in a salt it's usually smaller, and in an alloy it also counts how the atoms share the space.", "Our own script averages the atoms' charges, and gives any maximum of the density on a bond between two like atoms of a non-metal or metalloid to those atoms.", "The remaining notes are on the crystal's structure and ground state.", "The gap in r²SCAN is typically 20 to 30% too narrow, by our tests."], "structure": {"cell": {"a": 4.202, "c": 8.53}, "sites": [["Li", "1a", 0, 0, 0], ["Mg", "1b", 0, 0, 0.5], ["Mg", "1d", 0.5, 0.5, 0.5], ["Mg", "4i", 0, 0.5, 0.252], ["Sc", "1c", 0.5, 0.5, 0], ["O", "2e", 0, 0.5, 0.5], ["O", "2f", 0, 0.5, 0], ["O", "2g", 0, 0, 0.2583], ["O", "2h", 0.5, 0.5, 0.2488]], "relaxed_in": "r²SCAN", "starting_structure": "a calculated one, made by putting other elements into a structure from the Materials Project or the Crystallography Open Database and relaxing it with the learned potential PET-OMat"}, "values": {"mean_charges_e": {"Li": 0.89, "Mg": 1.74, "Sc": 2.06, "O": -1.68}, "charges_of_unlike_sites_e": {"O1": -1.74, "O2": -1.56, "O3": -1.73, "O4": -1.67}, "mean_basin_volumes_Å3": {"Li": 2.9, "Mg": 4.5, "Sc": 8.0, "O": 14.1}}, "ground_state": {"method": "r²SCAN", "program": "our DFT code", "energy_above_hull_meV_per_atom": 23, "magnetic_order": "none"}, "run_times": {"this_property": ["Our DFT code, r²SCAN single point with Bader charges (16 atoms, 294 k-points): 19 s on 4 vCPUs (Intel Xeon)."]}}